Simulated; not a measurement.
{"formula": "La2Cu4AlSi3", "space_group": "P-4m2", "property": "electric field gradients and quadrupole couplings", "method": {"name": "r²SCAN", "program": "dft", "known_error": "In our tests on 74 crystals, 83 quadrupole couplings of various elements lay typically 10% from the measured ones, and within 25% four times in five, though small ones can be far off."}, "notes": ["The gradients are for atoms at rest. Vzz is the tensor's principal value of largest size. A coupling is the size of eQVzz/h, for the isotope's tabulated quadrupole moment Q (Stone, IAEA, INDC(NDS)-0833, 2021). A site's number counts its element's sites in the structure's order."], "caution": "Some of these results are doubtful; see the notes after them.", "structure": {"cell": {"a": 4.136, "c": 10.12}, "sites": [["La", "2g", 0, 0.5, 0.2417], ["Cu", "1a", 0, 0, 0], ["Cu", "1b", 0.5, 0.5, 0], ["Cu", "2g", 0, 0.5, 0.6333], ["Al", "1c", 0.5, 0.5, 0.5], ["Si", "1d", 0, 0, 0.5], ["Si", "2g", 0, 0.5, 0.874]], "relaxed_in": "r²SCAN", "starting_structure": "a calculated one from the Alexandria database"}, "values": {"sites": {"La": {"Vzz_1e21_V_per_m2": 6.8, "asymmetry": 0.69, "isotope": "139La", "quadrupole_coupling_size_MHz": 33.9, "highest_NQR_line_MHz": 6.89}, "Cu1": {"Vzz_1e21_V_per_m2": -1.37, "asymmetry": 0.0, "Vzz_axis": "along c", "isotope": "63Cu", "quadrupole_coupling_size_MHz": 7.28, "highest_NQR_line_MHz": 3.64}, "Cu2": {"Vzz_1e21_V_per_m2": -1.33, "asymmetry": 0.0, "Vzz_axis": "along c", "isotope": "63Cu", "quadrupole_coupling_size_MHz": 7.1, "highest_NQR_line_MHz": 3.55}, "Cu3": {"Vzz_1e21_V_per_m2": -0.47, "asymmetry": 0.85, "Vzz_axis": "along c (towards a neighbouring Si)", "isotope": "63Cu", "quadrupole_coupling_size_MHz": 2.5, "highest_NQR_line_MHz": 1.39}, "Al": {"Vzz_1e21_V_per_m2": -2.95, "asymmetry": 0.0, "isotope": "27Al", "quadrupole_coupling_size_MHz": 10.5, "highest_NQR_line_MHz": 3.14}, "Si1": {"Vzz_1e21_V_per_m2": -3.59, "asymmetry": 0.0}, "Si2": {"Vzz_1e21_V_per_m2": 1.14, "asymmetry": 0.09}}}, "ground_state": {"method": "r²SCAN", "program": "dft", "energy_above_hull_meV_per_atom": 23, "magnetic_order": "none"}, "notes_on_the_results": {"notes": ["At Cu2, a coarser mesh of k-points changes the gradient by 5%.", "At Cu3, a coarser mesh of k-points changes the gradient by 6%.", "By Löwdin's projections, Cu1's d orbitals hold 9.67 electrons, and dxy + dx²−y² − (dxz + dyz)/2 − dz² is +0.02, with z along the axis of Vzz; Cu2's d orbitals hold 9.67 electrons, and dxy + dx²−y² − (dxz + dyz)/2 − dz² is +0.02, with z along the axis of Vzz; Cu3's d orbitals hold 9.67 electrons, and dxy + dx²−y² − (dxz + dyz)/2 − dz² is 0.00, with z along the axis of Vzz. These counts move charge from anions to cations, so they compare only between sites with like neighbours, and to about 0.03 electron. A positive imbalance makes Vzz more positive, but uneven p orbitals, which aren't counted, often outweigh it.", "At La, Al, Si1 and Si2, a coarser mesh of k-points may change the gradient by up to a quarter, or by 0.04 × 10²¹ V/m² where it is small.", "Where the asymmetry is near 1, Vzz's sign and axis say little."]}, "run_times": {"this_property": ["r²SCAN single point with electric field gradients, 2 runs (10 atoms): 19 s (1,152 k-points) and 27 s (2,250 k-points) on 16 vCPUs (AMD EPYC).", "r²SCAN single point (10 atoms, 486 k-points): 39 s on 4 vCPUs (AMD EPYC).", "Together these used 15 vCPU-minutes."]}}